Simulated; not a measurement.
{"fragment": "SiH2Cl", "formula": "SiH2Cl", "face": "Ti₅Si₃(0001)", "about": "Part of a network of reactions for the thermal atomic layer deposition of Ti5Si3 on itself. The slab was cut from the crystal at rev-vdW-DF2's lattice (a = 7.444, c = 5.105 Å), and is 7.7 Å thick, with its lowest 53% of atoms held and Si and Ti outermost. In rev-vdW-DF2 it had the lowest surface energy of 13 endings of 3 low-index faces that aren't polar, each in its smallest cell, at chemical potentials midway between those of the film's equilibria with its two neighbouring solids. It's a magnet in rev-vdW-DF2, with up to 0.3 μB on an atom, and the learned potentials that proposed its structures take no spin. In rev-vdW-DF2's tests of this slab with Cl, CO and an adatom, a finer k-mesh than the energies' moved an energy of adsorption by up to 0.005 eV (0.2%), and more held layers by 0.08 eV (3.8%), where the percentages are of those energies' mean size. The moments lie in the slab's held underside, and the calculated crystal has none. They vary by a few μB a cell with the method and the k-mesh, at little cost in energy. r²SCAN+rVV10 would make the clean slab a stronger magnet, and 10 meV an atom lower than without spin, but that state isn't used.", "method": "Plane-wave PAW DFT. rev-vdW-DF2 made the structures and vibrations, from starts that learned potentials proposed, and r²SCAN+rVV10, optB88-vdW and RPBE are single points on those structures. optB88-vdW is close kin to rev-vdW-DF2, so their agreement shows little, and RPBE has no dispersion, so it binds large fragments too weakly. A star marks what is adsorbed. Each fragment is alone in its cell on a clean face, where a film that grows is crowded and rough. Energies are electronic, with no zero-point energy unless they say so. The slab is Ti54Si36, with its lowest 48 atoms held, in a cell of 1.44 nm² by 25 Å, with a dipole correction. Its k-mesh is 2×2 shifted for structures and 3×3 shifted for energies, which are extrapolated from a Gaussian smearing of 0.2 eV. Each energy had a search for lower electronic states. rev-vdW-DF2's also tested for a magnet, and the other methods have spin only where it found one. Free molecules and solids were relaxed in rev-vdW-DF2 too, in cells and meshes of their own, and each method has one cutoff for them and the slab. Atoms count as bonded within 1.22 times the sum of their covalent radii plus 0.1 Å, and hollows of different stacking aren't told apart. Wavenumbers are with the slab held still, so by the reduced mass the stretch of a bond to one of its atoms is too low, by up to about half where that atom is much the lighter.", "search": "The learned potential PET-MAD relaxed 40 starts, which were made by docking it at random sites. It then tried 16 changes to the lowest. Another learned potential relaxed 96 more starts. DFT relaxed 2 of the proposed structures.", "known_errors": ["Against 9 binding energies of H, O and small molecules on Ru, Rh and Ir, derived from measurements, the mean absolute error was 0.33 eV (29% of the mean size) in rev-vdW-DF2, 0.49 (43%) in r²SCAN+rVV10, 0.33 (29%) in optB88-vdW and 0.29 (25%) in RPBE. In rev-vdW-DF2, all of them were too strong. RPBE's error is mostly that of NH₃ and two alkanes, which it binds too weakly or not at all. In rev-vdW-DF2, 7 differences between them of over 0.2 eV (0.61 on average) were 25% off, and 100% had the right sign. So rev-vdW-DF2 missed our pass mark (0.2 eV and 25%, with differences under 50% off and 85% right in sign). Trends between faces are barely tested. No measured case had a halogen, a precursor or a large ligand, or was on Mo or a compound.", "A random 75 early fragments were searched again, about three times as hard and from another seed. In rev-vdW-DF2 that found a state over 0.1 eV lower (3% of a mean formation energy) in 6 of them, by at most 0.8 eV. The larger ones among them had had about 50 to 65 starts on PET-MAD, where later ones have 112."], "first_starts_that_became_something_else_on_PET-MAD": {"SiH2* + Cl*": 9, "SiH* + Cl* + H*": 4, "SiHCl* + H*": 2}, "formation_energy_eV": {"reaction": "SiH4(g) + HCl(g) → SiH2Cl* + 1.5 H2(g)", "rev-vdW-DF2": -3.14, "r²SCAN+rVV10": -3.28, "optB88-vdW": -3.06, "RPBE": -2.21, "range": "1.07 eV, 37% of their mean size (0.22 eV without RPBE)", "signs": "agree"}, "in_rev-vdW-DF2": {"bonded": "Si to 3 Ti; Cl to 1 Ti", "bonds_to_the_slab_Å": {"Si1–Ti(s)": [2.5, 2.5, 2.6], "Cl4–Ti(s)": [2.67]}, "own_bonds_Å": {"Si1–H2": 1.55, "Si1–H3": 1.55, "Si1–Cl4": 2.15}, "bader_charge_e": -0.79, "bader_charges_e": {"Si1": 1.22, "H2": -0.64, "H3": -0.64, "Cl4": -0.73}, "work_function_eV": {"clean": 4.54, "with_it": 4.55}, "d_band_centre_of_the_bonded_atoms_when_clean_eV": 0.95, "moment_of_the_cell_μB": {"clean": 2.07, "with_it": 2.19}, "largest_move_of_a_slab_atom_Å": 0.12, "wavenumbers_cm-1": "88 94 174 230 258 426 458 671 675 821 1829 1869", "poses_and_their_eV_above_it_on_the_structures_mesh": [["Si to 3 Ti; Cl to 1 Ti", 0.0], ["Si to 3 Ti; H to 1 Ti; Cl to 1 Ti", 0.01]], "structure_Å": "Si1 0.00 0.00 1.54; H2 -1.27 0.75 2.02; H3 0.01 -1.47 2.01; Cl4 1.63 0.94 2.58; Ti(s) 0.13 -1.82 -0.17; Ti(s) -1.51 1.02 -0.17; Ti(s) 1.76 1.01 -0.09"}, "doubts": ["Some of these results are doubtful; see the notes after them."], "notes_on_the_results": {"doubts": ["It has no spin in r²SCAN+rVV10, which would make the slab a stronger magnet. Its energy includes rev-vdW-DF2's change with spin less the clean slab's, of -0.01 eV.", "It had the program's warning on its electronic state: unconfirmed state."]}, "run_times": ["a search for a fragment's poses with the learned potential PET-MAD (94 atoms): 177 s on 16 vCPUs (Intel Xeon).", "relaxations with a learned potential, and not DFT (94 atoms): 13 s on one shared H100.", "rev-vdW-DF2 relaxation of a slab, 3 runs (90 to 94 atoms): 360 to 982 s each on 16 vCPUs (AMD EPYC, Intel Xeon).", "rev-vdW-DF2 single point on a slab, with a search for lower electronic states, 5 runs (90 to 94 atoms): 38 to 9,352 s each on 16 vCPUs (AMD EPYC, Intel Xeon).", "r²SCAN+rVV10 single point on a slab, with a search for lower electronic states, 2 runs (90 to 94 atoms): 334 to 436 s each on 16 vCPUs (AMD EPYC, Intel Xeon).", "optB88-vdW single point on a slab, with a search for lower electronic states, 2 runs (90 to 94 atoms): 889 to 4,532 s each on 16 vCPUs (AMD EPYC, Intel Xeon).", "RPBE single point on a slab, with a search for lower electronic states, 2 runs (90 to 94 atoms): 1,175 to 2,258 s each on 16 vCPUs (AMD EPYC).", "rev-vdW-DF2 force constants of an adsorbate by finite differences in the DFT code (94 atoms): 2,354 s on 16 vCPUs (Intel Xeon)."]}